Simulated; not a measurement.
{"formula": "TiF3", "space_group": "Cmmm", "property": "altermagnetism and spin splitting", "method": {"name": "r²SCAN+U (U = 1.4 eV on Ti)", "program": "dft", "known_error": "Its classing of a given order agreed with a second analysis for all 137 antiferromagnets in our tests, so it is as sure as the calculated order and structure."}, "notes": ["These values belong to the calculated collinear order, which may well not be the real one, and another order would have others.", "In the calculated order, spins are opposed in half of the Ti–Ti pairs at 3.94 Å and in all at 3.97 Å. The real crystal's pattern can be another.", "The remaining notes are on the crystal's structure and ground state.", "In our tests on five chlorides and bromides, the gap in r²SCAN with a U was up to 1.5 eV too narrow. We have tested no fluoride, whose gap may be several eV too narrow.", "r²SCAN+U can choose the wrong magnetic order, or give one to a crystal that really has none.", "A U can give moments to a compound with one d electron that really has none, as it does the metal SrVO₃, and VO₂, whose ions really pair.", "With a U, an order of the d orbitals can distort a crystal far more than it really does."], "caution": "The crystal's structure or ground state is in some doubt; see the notes after the results.", "structure": {"cell": {"a": 5.421, "b": 5.709, "c": 3.971}, "sites": [["Ti", "2a", 0, 0, 0], ["F", "2d", 0, 0, 0.5], ["F", "4e", 0.25, 0.25, 0]], "relaxed_in": "r²SCAN+U (U = 1.4 eV on Ti)", "starting_structure": "a calculated one from the Alexandria database"}, "values": {"is_altermagnet": false, "largest_spin_moment_within_a_sphere_μB": 0.72}, "ground_state": {"method": "r²SCAN+U", "program": "dft", "energy_above_hull_meV_per_atom": 19, "magnetic_order": "antiferromagnetic"}, "notes_on_the_results": {"notes": ["It isn't an altermagnet, since a translation takes one spin's atoms to the other's, which makes the two spins' bands the same at every k-point. None of the orders that were searched is one.", "The remaining notes are on the crystal's structure and ground state.", "The crystal's relaxation began in space group R-3m with 4 atoms in the primitive cell, and didn't keep that symmetry.", "The crystal lies 19 meV per atom above another structure of this formula, one from the Materials Project in space group C2/c.", "The pattern of the opposed spins is in doubt, since the order that was lowest in rougher runs seems to lack a change of structure by which the ground state gained."]}}